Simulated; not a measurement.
{"formula": "CuMg2GaS4", "space_group": "I-42m", "property": "point defect", "of": {"defect": "Li on Mg's site"}, "method": {"name": "r²SCAN supercell at one k-point, searched from several starting structures in PBEsol, corrected for its size, and set against HSE06's band edges", "program": "VASP 6.6.1, with our DFT code for the band edges and the permittivity, and pydefect 0.10.1 for the correction", "known_error": "Twenty-four acceptors' levels were 0.26 eV from measured ones on average, and mostly too deep, and localised holes were up to 0.8 eV too deep; formation energies were 0.5 eV off for Schottky and Frenkel pairs, nearly all in halides, and a like calculation of neutral oxygen vacancies was 0.8 eV off."}, "notes": ["Charges from +1 to −1 were calculated, in a supercell of 48 atoms whose images lie 10.3 Å apart. There, at one mean-value k-point, away from Γ, VASP relaxed nine defect structures with PBEsol, and then, with r²SCAN, the best at each charge that the defect held. A relaxation stops, often at its first step in the second functional, once it is predicted to gain under 4 meV more in the first or 8 meV in the second, and that gain is counted. One that runs out of steps may have up to 50 meV left. The size correction (after Kumagai and Oba) uses a static permittivity of 7.5 to 7.7 by axis.", "The remaining notes are on the crystal's structure and ground state.", "r²SCAN puts Cu's and Ag's filled d levels too high, so such a compound's gap is typically 0.6 to 1.1 eV too narrow, and can close."], "caution": "Some of these results are doubtful; see the notes after them.", "structure": {"cell": {"a": 5.494, "c": 10.919}, "sites": [["Cu", "2a", 0, 0, 0], ["Mg", "4d", 0, 0.5, 0.25], ["Ga", "2b", 0, 0, 0.5], ["S", "8i", 0.2464, 0.2464, 0.384]], "relaxed_in": "r²SCAN", "starting_structure": "a calculated one, made by putting other elements into a structure from the Materials Project or the Crystallography Open Database and relaxing it with the learned potential PET-OMat"}, "values": {"host_band_gap_eV": 2.96, "stable_charges": [0, -1], "further_charges_may_be_stable": true, "transition_levels": [{"charges": "0/-1", "above_valence_band_eV": 0.73, "below_conduction_band_eV": 2.23, "kind": "hole localised at the defect"}], "formation_energy_with_fermi_level_at_valence_band_top_eV": {"0": 0.75, "-1": 1.48}, "formation_energy_with_fermi_level_in_mid_gap_eV": 0.0, "growth_for_these_energies": {"favours_the_defect": "most", "chemical_potentials_from_elements_at_0_K_eV": {"Li": -2.58, "Mg": -3.35}, "in_equilibrium_with": ["the phases into which the crystal would decompose, in its place", "solid MgS from the Materials Project", "solid CuGaS₂ from the Materials Project", "solid Cu₂GaS₃ from Alexandria", "solid LiGaS₂ from the Materials Project"]}, "unpaired_electrons": {"0": 1, "-1": 0}, "capture_of_a_carrier": {"charge_before": 0, "captures": "electron", "zero_phonon_line_eV": 2.23, "relaxation_energy_eV": 0.22, "mean_phonon_energy_meV": 36, "huang_rhys_factor": 6.0, "classical_barrier_to_nonradiative_capture_eV": 4.65, "emission_peak_if_radiative_eV": 2.01, "emission_width_at_300_K_eV": 0.27}}, "ground_state": {"method": "r²SCAN", "program": "our DFT code", "energy_above_hull_meV_per_atom": 38, "magnetic_order": "none"}, "notes_on_the_results": {"notes": ["Aligned by the mean electrostatic potential, HSE06's valence-band top lies 0.77 eV below r²SCAN's, and its conduction-band bottom 0.13 eV above r²SCAN's, whose gap is 2.06 eV with the supercell's settings. Unless it is said below, a deep level stays put while those edges move, so its depth changes by that edge's shift.", "At the level (0/−1) the hole is localised on a single Cu (one with 4 S neighbours). Its energy is taken from the orbital that it empties, in the distorted cell with that orbital filled, since r²SCAN would spread it out, and moves with the valence-band top from r²SCAN to HSE06. It isn't known whether the defect can turn positive, since no starting structure put a second hole into the first one's distortion.", "At a charge of −1, it has 4 S at 2.38 Å, where Mg had 4 S at 2.43 Å. At a charge of 0 the defect has the localised hole. 70% of its orbital is on one Cu, with 14% in all on two S nearby. The Cu's 4 bonds to S, of 2.33 to 2.36 Å, change by between −0.04 and +0.04 Å.", "These energies put the crystal 38 meV per atom above its competing phases of other formulas, so it is taken as level with them, which narrows the chemical potentials' range or fixes them.", "At a charge of 0 the defect can capture an electron from the conduction-band bottom, which frees 2.23 eV. The atoms then move, by 1.5 amu^½ Å in mass-weighted distance, and give 0.22 eV to phonons, so the emission peaks at 2.01 eV. Of that relaxation, 0.11 eV is the correction for the cell's size, mostly for the ions' polarisation beyond it. The motion and its forces are only those within the cell. By the forces that set off that motion, the phonons' mean energy is 36 meV, and so the Huang–Rhys factor is 6.0. That makes the band 0.21 eV wide at half its height in the cold, and 0.27 eV at 300 K. The two states' parabolas cross 4.7 eV up, which is the classical barrier to capture without light. Any error in HSE06's gap passes into these energies. Stiff modes rule the phonons' mean energy, so the Huang–Rhys factor is a lower bound. In our tests in GaN, this method's emission peaks were 0.15 to 0.9 eV too low.", "With the Fermi level less than 1.48 eV below the conduction-band bottom its energy is below zero, so it would form until it had pushed the Fermi level back.", "Only the nearest neighbours are listed, so longer bonds may be left out. HSE06 often makes so wide a gap too narrow, by a few tenths of an eV or, in the widest, by over 2 eV, so levels may lie further from one edge or both than is given, and one just inside the true gap may be missed. The edges' error also passes into the formation energies of charged states, and of those with a shallow or localised carrier."]}, "run_times": {"this_property": ["Our DFT code, r²SCAN single point (8 atoms, 75 k-points): 9 s on 4 vCPUs (Intel Xeon Platinum 8124M).", "Our DFT code, HSE06 single point with band energies (8 atoms, 75 k-points, bands at 2 k-points): 36 s on 16 vCPUs (AMD EPYC).", "Our DFT code, r²SCAN single point with band energies (8 atoms, 147 k-points, bands at 4 k-points): 6 s on 4 vCPUs (Intel Xeon 6975P-C).", "Our DFT code, r²SCAN DFPT Γ-point phonons, permittivity and Born charges with their ground state (8 atoms, 5×5×5 k-mesh, further k-points of its own for the field's response): 28 s on 16 vCPUs (AMD EPYC).", "pydefect, finite-size charge corrections, 15 runs: 2 to 4 s each on 4 vCPUs (AMD EPYC), summing to 37 s.", "Its runs, timed or not, include those on the perfect crystal, and any on an element, but not those behind its hull of competing phases."]}}